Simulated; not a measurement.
{"material": "amorphous SiO₂/largely crystalline HfO₂ with an oxide layer of 50% Al and 50% B", "family": "dipole layers between amorphous silica and largely crystalline hafnia", "design": {"dopant": "Al", "codopant": "B", "share": 50}, "added_cations_1e14_per_cm2": {"Al": 3.63, "B": 3.63}, "method": "Learned potentials made this structure. NEP89 quenched the two films, and PET-MAD relaxed them, and then, with every mass set to 25 u, melted the middle of the stack at 5000 K, held it at 3200 K for 4.5 ps, cooled it to 1400 K in 9 ps and then to 100 K, and relaxed it. r²SCAN at 500 eV (PAW, Γ point, dipole correction) then relaxed it for up to 12 steps, towards 0.12 eV/Å. Atoms tagged 0 stayed where the potentials put them, and those tagged 2 moved as one body. The undoped stacks' and crystalline oxides' values were calculated beforehand in the DFT code, with the same PAW files. A threshold shift is the vacuum step of a blank, which is the same stack with a layer of HfO₂, less this stack's.", "check_against_measurements": "This method missed its check: for six elements, differences between mean shifts were 0.32 V off, where 0.25 was allowed and predicting no change gives 0.44. That supports a large change's direction, and not its size. The other quantities are unchecked. Measured with Al alone, in other stacks: +40 mV for each 10¹⁴/cm² (Suarez-Segovia et al., IEEE Electron Device Letters), and +0.12 V for 0.56 nm of its oxide (Zheng et al., IEEE Transactions on Electron Devices, 2022). No measured shift was compared for B.", "limits": "There is no silicon channel, gate metal or fixed charge, and the layer was put at the interface by hand. The potentials have no explicit long-range electrostatics. PET-MAD's energies favour large dipoles more than r²SCAN's do, so it probably exaggerates differences between layers. The slab's free faces can set its gap. The melt's height is fixed by an assumed volume for each oxide, which the added thickness mostly repeats.", "note": "This is one small glass. Its step scatters from glass to glass by 0.6 to 1.2 V, depending on the layer, so only the mean of many is a prediction. A state's shares are as the DFT code divides it among the atoms, and another division would give other shares.", "zero_of_the_shifts": "The blank only adds HfO₂ to HfO₂, which should shift nothing, yet its vacuum step lies 0.26 ± 0.05 V from that of the stack with no layer, for an unknown cause. So the zero of these shifts is unsure by about that much, and those from the blank were mostly more negative than the measured ones.", "threshold_shift_of_all_cells_V": {"mean": 0.003, "standard_error": 0.094, "cells": 128, "mean_from_the_stack_with_no_layer": 0.268}, "r2SCAN": {"vacuum_step_hafnia_less_silica_eV": -1.631, "slab_gap_eV": 4.017, "highest_filled_state_shares": {"Si": 0.02, "O": 0.95, "Hf": 0.03, "Al": 0.0, "B": 0.01}, "lowest_empty_state_shares": {"Si": 0.0, "O": 0.4, "Hf": 0.59, "Al": 0.0, "B": 0.0}, "threshold_shift_V": 0.213, "largest_force_left_eV_per_angstrom": 0.102, "dopants": {"Al": {"effective_coordination_number": 4.07, "oxygen_bond_angstrom": 1.775, "share_of_its_oxygens_on_Si": 0.33, "share_of_its_oxygens_on_Hf": 0.53}, "B": {"effective_coordination_number": 2.91, "oxygen_bond_angstrom": 1.369, "share_of_its_oxygens_on_Si": 0.09, "share_of_its_oxygens_on_Hf": 0.64}}, "Si_O_Si_bridges": 43, "oxygens_on_one_Si": 9, "O_O_bonds": 0}, "structure_from_the_learned_potentials": {"cell_angstrom": [10.5, 10.5, 28.0], "elements": "Si O O Si Si Si Si O O Si Si O Si O O O O O O Si O O Si O O O O Si O Si O Si O O O O O O Si O O O Si O Si O Si Si O Si O Si Si O O Si O O O O O O O Si O Si O O O O O O O O O Hf Hf Hf O O O Hf O Hf O Hf O Hf Hf Hf O O O Hf O O Hf Hf O O Hf Hf O O O Hf O O Hf O O Hf O O O O O Hf Hf O O Hf O O Hf O O Hf Hf O O O O O O O O O O O Hf O O O Al O O O O B B O O Al O O Al O B O O B O Al", "tags": "00011000001101010111011001100101111101110100111110001101111001001010101012121222221222212211211211212121112211121121212211221222211121121121112211111111111111111111", "positions_angstrom": [[0.76, 0.581, 5.746], [4.452, 4.374, 7.912], [8.65, 3.185, 6.635], [3.886, 4.004, 12.074], [9.89, 5.392, 10.074], [4.683, 7.5, 6.446], [5.706, 1.906, 5.839], [0.191, 9.733, 6.453], [2.17, 0.05, 5.094], [8.631, 1.666, 6.046], [6.141, 7.279, 10.409], [4.524, 7.408, 10.204], [9.533, 9.768, 7.596], [10.466, 4.202, 13.419], [4.379, 6.017, 5.833], [0.696, 4.966, 10.945], [1.183, 1.844, 6.672], [2.414, 1.175, 12.12], [8.728, 5.364, 11.177], [6.417, 2.154, 12.442], [5.341, 3.475, 5.574], [5.786, 10.222, 9.168], [7.47, 5.194, 12.186], [3.704, 10.429, 7.349], [3.813, 7.754, 7.802], [4.61, 10.279, 11.544], [10.173, 6.894, 9.474], [9.352, 4.511, 7.239], [2.787, 3.875, 5.935], [1.012, 5.059, 12.534], [4.206, 8.718, 5.455], [10.191, 3.051, 14.509], [10.268, 9.582, 9.06], [0.33, 3.49, 15.973], [6.521, 1.582, 13.898], [6.818, 1.021, 11.304], [7.197, 1.58, 5.296], [6.686, 8.706, 11.028], [3.216, 4.392, 8.996], [6.336, 6.099, 11.455], [8.646, 0.603, 7.289], [3.81, 4.128, 10.468], [1.56, 3.396, 6.883], [2.054, 3.38, 8.428], [3.222, 7.356, 9.234], [2.39, 4.197, 12.676], [0.348, 8.321, 9.939], [3.749, 1.116, 11.271], [1.982, 8.279, 9.725], [7.62, 7.162, 7.594], [9.89, 1.242, 5.053], [4.726, 0.668, 8.379], [6.054, 10.166, 10.785], [1.582, 9.35, 13.398], [8.622, 8.436, 7.591], [0.513, 8.216, 13.04], [7.01, 6.913, 9.08], [3.847, 1.352, 9.637], [4.747, 4.881, 13.053], [9.582, 4.357, 8.835], [0.354, 4.46, 6.604], [0.0, 8.496, 11.508], [4.675, 0.869, 5.119], [4.265, 4.461, 6.288], [5.922, 5.093, 15.54], [3.661, 10.243, 5.724], [2.596, 5.878, 9.058], [8.454, 5.859, 7.01], [1.045, 6.626, 13.044], [5.608, 1.663, 7.456], [7.066, 3.595, 12.133], [6.298, 7.531, 6.707], [0.521, 1.619, 14.362], [6.614, 1.405, 22.945], [7.715, 8.292, 18.852], [5.176, 1.404, 21.419], [7.573, 1.398, 15.693], [10.432, 4.899, 21.415], [6.288, 10.152, 21.132], [9.059, 4.898, 22.883], [3.763, 6.659, 20.94], [10.426, 1.403, 21.416], [1.914, 2.752, 17.76], [5.174, 8.405, 21.425], [3.761, 10.157, 20.936], [7.762, 10.152, 22.517], [9.021, 3.143, 20.932], [3.804, 6.688, 18.9], [7.764, 6.651, 22.517], [7.765, 3.148, 22.515], [4.566, 9.375, 14.425], [4.049, 3.172, 14.986], [3.803, 8.409, 22.897], [1.024, 4.782, 17.371], [10.267, 4.6, 18.942], [9.014, 6.653, 20.932], [3.562, 10.022, 18.84], [8.666, 10.421, 18.775], [1.362, 8.404, 22.944], [6.239, 7.911, 15.244], [2.512, 6.653, 22.521], [8.717, 2.911, 18.774], [6.297, 3.152, 21.124], [7.546, 1.402, 19.328], [4.093, 7.027, 14.702], [3.554, 3.22, 18.846], [1.048, 3.151, 21.124], [6.62, 4.899, 22.945], [0.896, 1.318, 16.608], [5.266, 1.418, 16.086], [5.153, 6.669, 17.488], [2.513, 3.151, 22.518], [7.728, 6.501, 16.854], [2.526, 5.15, 18.622], [1.041, 6.653, 21.131], [5.013, 8.495, 19.305], [1.039, 10.154, 21.13], [8.913, 6.636, 18.659], [2.509, 10.154, 22.521], [9.055, 8.403, 22.887], [10.192, 8.502, 19.122], [6.294, 8.457, 17.446], [3.804, 1.404, 22.893], [3.77, 3.15, 20.936], [6.311, 4.814, 17.57], [6.289, 6.654, 21.133], [1.368, 4.901, 22.944], [10.426, 8.404, 21.417], [5.181, 4.901, 21.42], [1.807, 10.454, 17.861], [4.307, 1.383, 19.196], [9.368, 1.408, 17.127], [9.011, 10.154, 20.93], [4.967, 4.822, 19.306], [10.148, 1.388, 19.369], [6.615, 8.402, 22.947], [4.726, 3.42, 17.224], [8.613, 10.378, 14.835], [1.362, 1.407, 22.946], [7.76, 4.959, 18.997], [0.976, 8.501, 17.502], [0.054, 6.611, 17.315], [3.808, 4.902, 22.889], [9.055, 1.398, 22.89], [4.203, 0.055, 15.637], [9.823, 8.42, 14.159], [7.319, 10.193, 17.158], [2.329, 7.788, 16.184], [8.656, 2.771, 14.701], [4.671, 2.656, 16.03], [9.608, 9.516, 15.004], [4.536, 9.622, 17.12], [4.662, 2.413, 12.038], [7.108, 6.326, 15.131], [2.585, 0.675, 15.318], [0.01, 9.694, 16.11], [4.317, 4.92, 14.77], [2.466, 8.19, 18.886], [4.962, 8.152, 14.736], [2.746, 5.474, 15.698], [7.423, 3.138, 17.156], [2.969, 6.823, 15.545], [7.779, 5.823, 13.631], [1.825, 0.544, 13.674]]}, "structure_after_r2SCAN": {"cell_angstrom": [10.5, 10.5, 28.0], "elements": "Si O O Si Si Si Si O O Si Si O Si O O O O O O Si O O Si O O O O Si O Si O Si O O O O O O Si O O O Si O Si O Si Si O Si O Si Si O O Si O O O O O O O Si O Si O O O O O O O O O Hf Hf Hf O O O Hf O Hf O Hf O Hf Hf Hf O O O Hf O O Hf Hf O O Hf Hf O O O Hf O O Hf O O Hf O O O O O Hf Hf O O Hf O O Hf O O Hf Hf O O O O O O O O O O O Hf O O O Al O O O O B B O O Al O O Al O B O O B O Al", "tags": "00011000001101010111011001100101111101110100111110001101111001001010101012121222221222212211211211212121112211121121212211221222211121121121112211111111111111111111", "positions_angstrom": [[0.76, 0.581, 5.746], [4.452, 4.374, 7.912], [8.65, 3.185, 6.635], [3.986, 3.849, 11.977], [10.0, 5.368, 10.019], [4.683, 7.5, 6.446], [5.706, 1.906, 5.839], [0.191, 9.733, 6.453], [2.17, 0.05, 5.094], [8.631, 1.666, 6.046], [6.201, 7.223, 10.396], [4.584, 7.37, 10.208], [9.533, 9.768, 7.596], [10.594, 3.908, 13.301], [4.379, 6.017, 5.833], [0.774, 4.805, 10.856], [1.183, 1.844, 6.672], [2.494, 1.004, 12.074], [8.832, 5.393, 11.098], [6.534, 2.054, 12.254], [5.341, 3.475, 5.574], [5.784, 10.149, 9.079], [7.579, 5.085, 12.056], [3.704, 10.429, 7.349], [3.813, 7.754, 7.802], [4.721, 10.183, 11.48], [10.32, 6.831, 9.365], [9.352, 4.511, 7.239], [2.787, 3.875, 5.935], [1.102, 4.831, 12.439], [4.206, 8.718, 5.455], [10.301, 2.749, 14.38], [10.293, 9.546, 9.052], [0.395, 3.18, 15.857], [6.637, 1.419, 13.681], [6.924, 0.952, 11.099], [7.197, 1.58, 5.296], [6.797, 8.651, 10.946], [3.224, 4.38, 8.985], [6.424, 6.061, 11.46], [8.646, 0.603, 7.289], [3.9, 4.042, 10.396], [1.56, 3.396, 6.883], [2.054, 3.38, 8.428], [3.272, 7.348, 9.249], [2.501, 4.018, 12.589], [0.405, 8.272, 9.89], [3.824, 0.991, 11.232], [2.046, 8.291, 9.743], [7.62, 7.162, 7.594], [9.89, 1.242, 5.053], [4.726, 0.668, 8.379], [6.138, 10.088, 10.672], [1.632, 9.099, 13.271], [8.622, 8.436, 7.591], [0.569, 7.957, 12.946], [7.032, 6.835, 9.061], [3.848, 1.294, 9.622], [4.891, 4.69, 12.933], [9.582, 4.357, 8.835], [0.354, 4.46, 6.604], [-0.009, 8.301, 11.455], [4.675, 0.869, 5.119], [4.265, 4.461, 6.288], [6.111, 4.717, 15.335], [3.661, 10.243, 5.724], [2.633, 5.872, 9.104], [8.454, 5.859, 7.01], [1.125, 6.388, 12.953], [5.608, 1.663, 7.456], [7.172, 3.493, 11.914], [6.298, 7.531, 6.707], [0.623, 1.316, 14.271], [6.852, 0.943, 22.673], [7.923, 7.901, 18.626], [5.413, 0.942, 21.147], [7.673, 1.088, 15.463], [10.669, 4.437, 21.143], [6.526, 9.691, 20.86], [9.296, 4.436, 22.611], [4.0, 6.197, 20.668], [10.664, 0.941, 21.144], [2.096, 2.353, 17.541], [5.411, 7.943, 21.153], [3.998, 9.695, 20.665], [7.999, 9.69, 22.245], [9.258, 2.682, 20.66], [3.999, 6.236, 18.648], [8.002, 6.19, 22.245], [8.002, 2.687, 22.243], [4.704, 9.015, 14.171], [4.153, 2.869, 14.735], [4.04, 7.947, 22.625], [1.223, 4.411, 17.188], [10.478, 4.211, 18.772], [9.252, 6.192, 20.661], [3.748, 9.582, 18.576], [8.863, 9.978, 18.5], [1.6, 7.942, 22.672], [6.373, 7.561, 15.038], [2.749, 6.192, 22.25], [8.901, 2.48, 18.517], [6.535, 2.69, 20.852], [7.774, 0.962, 19.106], [4.237, 6.673, 14.525], [3.762, 2.776, 18.592], [1.285, 2.689, 20.852], [6.857, 4.438, 22.673], [1.008, 0.946, 16.507], [5.342, 1.042, 15.798], [5.322, 6.252, 17.234], [2.751, 2.689, 22.246], [7.89, 6.161, 16.66], [2.733, 4.694, 18.451], [1.278, 6.191, 20.859], [5.214, 8.058, 19.042], [1.276, 9.693, 20.859], [9.112, 6.224, 18.436], [2.747, 9.693, 22.249], [9.292, 7.942, 22.616], [10.402, 8.039, 18.91], [6.479, 8.056, 17.23], [4.042, 0.942, 22.621], [4.007, 2.688, 20.664], [6.492, 4.401, 17.345], [6.527, 6.192, 20.862], [1.605, 4.439, 22.672], [10.663, 7.942, 21.145], [5.418, 4.439, 21.148], [1.98, 10.026, 17.657], [4.5, 0.932, 18.902], [9.457, 1.093, 16.893], [9.248, 9.692, 20.658], [5.193, 4.373, 19.048], [10.397, 0.929, 19.046], [6.852, 7.941, 22.675], [4.866, 3.045, 16.949], [8.732, 10.089, 14.608], [1.599, 0.945, 22.674], [7.972, 4.532, 18.734], [1.136, 8.098, 17.258], [0.232, 6.199, 17.086], [4.045, 4.44, 22.617], [9.292, 0.936, 22.618], [4.304, -0.348, 15.406], [9.917, 8.076, 14.107], [7.462, 9.798, 16.925], [2.366, 7.517, 15.792], [8.763, 2.478, 14.511], [4.77, 2.293, 15.75], [9.67, 9.197, 14.893], [4.693, 9.197, 16.855], [4.758, 2.281, 11.924], [7.262, 5.998, 14.976], [2.691, 0.316, 15.18], [-0.006, 9.35, 16.064], [4.472, 4.626, 14.637], [2.669, 7.719, 18.553], [5.101, 7.801, 14.52], [2.886, 5.171, 15.579], [7.516, 2.699, 16.951], [3.071, 6.513, 15.302], [7.997, 5.556, 13.521], [1.903, 0.275, 13.559]]}, "run_times": ["melt and quench of 2 cells with the learned potential PET-MAD, 64 runs (164 atoms): 2,103 to 6,297 s each on 4 vCPUs (AMD EPYC, Intel Xeon).", "r²SCAN relaxation, 128 runs (164 atoms): 118 to 925 s each on 16 vCPUs (AMD EPYC, Intel Xeon).", "HSE06 single point, 4 runs (164 atoms): 369 to 558 s each on 16 vCPUs (AMD EPYC)."]}